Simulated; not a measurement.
{"formula": "Al2O3", "space_group": "Pna2_1", "property": "refractive index and optical absorption", "method": {"name": "r²SCAN by independent particles, moved to HSE06's gap, without excitons, local fields, phonons or spin–orbit coupling", "program": "dft", "known_error": "In our tests on 54 crystals with direct gaps over 1.2 eV, it missed the refractive index measured below the gap by 3% on average, while Abbe numbers were about a quarter too high, and absorption near the edge was often only half the measured."}, "notes": ["The onsets share the error of HSE06's gap. In our tests on 19 crystals other than halides to which it gave over 6 eV, HSE06 missed the measured gap, mostly an edge of absorption, by 0.65 eV on average, and was usually too narrow.", "The remaining notes are on the crystal's structure and ground state.", "A real form can lie above another if it is made at high pressure or temperature. DFT can also misrank two forms, as r²SCAN puts rutile above anatase, and hcp Co above bcc.", "The gap in r²SCAN is typically 20 to 30% too narrow, by our tests."], "structure": {"cell": {"a": 4.837, "b": 8.311, "c": 8.937}, "sites": [["Al", "4a", 0.1733, 0.0305, 0], ["Al", "4a", 0.1838, 0.66, 0.0098], ["Al", "4a", 0.1862, 0.346, 0.788], ["Al", "4a", 0.1771, 0.3476, 0.2007], ["O", "4a", 0.0206, 0.8243, 0.1288], ["O", "4a", 0.0214, 0.4881, 0.6353], ["O", "4a", 0.0186, 0.1685, 0.1411], ["O", "4a", 0.1566, 0.6686, 0.3742], ["O", "4a", 0.1568, 0.999, 0.4053], ["O", "4a", 0.1566, 0.3388, 0.3996]], "relaxed_in": "r²SCAN", "starting_structure": "a measured one from the Crystallography Open Database"}, "values": {"refractive_index_at_long_wavelengths": 1.7, "electronic_permittivity": 2.88, "refractive_index_at_589_nm": 1.71, "refractive_index_at_589_nm_by_polarisation": {"along a": 1.71, "along b": 1.71, "along c": 1.7}, "birefringence_at_long_wavelengths": 0.012, "birefringence_at_589_nm": 0.012, "abbe_number": 85, "onset_of_direct_absorption_at_1_per_μm_eV": 7.08, "onset_above_band_gap_eV": 0.08, "onset_of_direct_absorption_at_10_per_μm_eV": 8.24, "direct_absorption_at_589_nm_per_μm": 0, "efficiency_of_an_ideal_solar_cell_0.5_μm_thick_by_direct_absorption_percent": 0.0}, "measured": ["Measured on Al2O3 (amorphous): electronic permittivity 3.2.", "Measured on Al2O3 (phase not stated): electronic permittivity 3.1 (square of refractive index).", "Measured on Al2O3 (R-3c): electronic permittivity 3.1 (single crystal, 300 K).", "Measured on Al2O3 (corundum, R-3c): refractive index 1.768 (at 589.3 nm, birefringent).", "Measured on Al2O3 (corundum, R-3c): refractive index 1.77 (at 589 nm, in the basal plane).", "Measured on Al2O3 (sapphire, R-3c): refractive index 1.766 (single crystal, at 500 nm, along c, 298 K).", "Measured on Al2O3 (phase not stated): refractive index 1.8 (at 589 nm).", "Measured on Al2O3 (sapphire, R-3c): refractive index 1.765 (single crystal, at 1000 nm, in the basal plane).", "Measured on Al2O3 (corundum, R-3c): refractive index 1.755 (single crystal, along c, ruby).", "Measured on Al2O3 (sapphire, R-3c): refractive index 1.76 (birefringent).", "Measured on Al2O3 (phase not stated): refractive index 1.768 (at 589 nm, in the basal plane, hexagonal).", "Measured on Al2O3 (phase not stated): refractive index 1.76 (at 589 nm, along c, hexagonal).", "Measured on Al2O3 (phase not stated): size of the birefringence 0.008.", "Measured on Al2O3 (sapphire, R-3c): size of the birefringence 0.008 (single crystal, at 1053 nm)."], "ground_state": {"method": "r²SCAN", "program": "dft", "energy_above_hull_meV_per_atom": 24, "magnetic_order": "none"}, "notes_on_the_results": {"notes": ["Every transition is moved up by 1.01 eV, which makes the least direct gap 7.00 eV, as in HSE06. That is also its band gap.", "The transition across r²SCAN's least direct gap, at Γ, is forbidden or nearly so: its Kane energy 2|p|²/m is under 0.01 eV. The first transition at that point whose mean Kane energy is 1 eV or more lies 0.04 eV higher.", "Some polarisation reaches 1 per μm at 7.05 eV, and at 7.22 eV all of them do, a spread of 0.17 eV. By axis, it is first reached at 7.08 eV along a, 7.22 eV along b and 7.05 eV along c.", "Up to 14 eV, the mean ε₂, smoothed, has a peak of 4.0 at 12.9 eV.", "The remaining notes are on the crystal's structure and ground state.", "The crystal lies 24 meV per atom above another structure of this formula, a measured one (COD 2300448) in space group R-3c."]}, "run_times": {"this_property": ["HSE06 single point (40 atoms, 16 k-points): 72 s on 16 vCPUs (AMD EPYC).", "r²SCAN single point with independent-particle optics, 2 runs (40 atoms, 54 k-points): 34 s (1 k-point for the optics, 68 empty bands) and 6.6 min (97 empty bands) on 4 vCPUs (AMD EPYC).", "Together these used 48 vCPU-minutes."]}}